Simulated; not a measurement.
{"material": "Ta5B6", "space_group": "Cmmm (65)", "method": "Plane-wave PAW DFT in our DFT code, on a perfect, fully ordered crystal, which may really be disordered, or stable only at another pressure or temperature. The main method, r²SCAN, relaxed it at 0 K within its space group, and searched its primitive cell for a lower electronic or magnetic state. Its Fermi surface is in r²SCAN, PBEsol, LAK (the meta-GGA of Lebeda, Aschebrock and Kümmel), HSE06 and r²SCAN with spin–orbit coupling, all from that structure and any moments, with no further search. Spin–orbit coupling is left out unless it's named. The interpolated bands were cut into sheets at a row of energies, for a thermal mean at 295 K, and Chambers's formula was summed over the electrons' semiclassical orbits on them, without magnetic breakdown. Except in any section on phonons, the scattering isn't calculated. Every state is assumed to have either the same mean free path λ or the same relaxation time, whose size then cancels from the weak-field Hall coefficient. In r²SCAN, PBEsol, LAK and r²SCAN with spin–orbit coupling the sheets are the program's coarser ones, since the run with the usual ones failed. The Hall tensors for assumed scattering in r²SCAN, PBEsol, LAK and r²SCAN with spin–orbit coupling, at 295 K, and any bands' parts of them, come instead from further runs, in which our own code summed the weak-field limit of Chambers's formula over the sheets' triangles, with no orbits. Those sheets were cut at the usual accuracy, though in r²SCAN, PBEsol, LAK and r²SCAN with spin–orbit coupling without the program's optional refinement.", "definitions": "The Hall tensor R is that of E = (R B) × J, and is negative for electrons. Its mean is a third of its trace. The Hall density is 1/|eR|, from that mean, and counts the carriers only for a single round pocket. ρλ is the resistivity times an equal path, and its mean is that of the mean conductivity. The Hall mobility is the size of the mean R over the mean resistivity, so in an anisotropic metal it mixes directions. It's left out where the anisotropy is extreme, or puts it above the mobility for every choice of axes. The ballistic conductance is per area of the named plane. x lies along a, y in the plane of a and b, and z at right angles to both.", "tests": "Our tests, as shares of a Hall tensor's largest component (or of 0.5e-10 m³/C, if that is more), for assumed scattering: in the main method, finer meshes and sheets moved about 4,000 metals' tensors at 0 K by a median 0.3%, about one in 100 by over 10%, and the worst by 56%. Our own sum over the triangles stands in for the orbits where the usual sheets failed, where ρλ differs over tenfold between directions, or where the tensors at 0 and 295 K lie very far apart. In PBEsol, VASP with BoltzTraP2 repeated 131 cells of up to 8 atoms within a median 2.5% for equal paths and 5% for equal times, though a tenth were over about 20% off, and the worst 73%. The finer settings moved the mean transverse magnetoresistance at 100 T nm by a median 0.3% of itself and up to 20%, where it's over 0.001%. HSE06's k-mesh is twice as coarse as the others', and neither it nor the phonons' meshes were tested.", "lab_check": "Our Hall coefficients missed their lab check, which was fixed beforehand for equal paths. In 15 nonmagnetic compounds at room temperature, two of them silicides and none an aluminide, the main method's differed from the measured ones by a median 59%, with one sign wrong, and 5 of 14 elements' signs were wrong too. For equal times the compounds' differed by 57%, with no sign wrong. With the phonons' own scattering they differed by 39%, with no sign wrong, in the 14 that gave a value. Most of the measurements are of films or were read off figures, and three doubtful ones were left out. Other studies of three of our worst misses, which we looked for only afterwards, differ from those used by up to tenfold and lie nearer to ours, so these figures may overstate our errors up to twofold.", "series": ["The B–Ta system: Hall coefficients"], "with_the_phonons'_scattering": "Its phonons weren't calculated, so its stability is unchecked too.", "Hall_coefficient_at_295_K_for_assumed_scattering_1e-10_m3_C": {"r²SCAN": {"equal_mean_free_paths": {"field along a": -5.15, "field along b": -2.71, "field along c": -0.628, "mean": -2.83}, "equal_relaxation_times": {"field along a": -6.27, "field along b": -2.71, "field along c": -1.2, "mean": -3.39}}, "PBEsol": {"equal_mean_free_paths": {"field along a": -4.91, "field along b": -2.72, "field along c": -0.714, "mean": -2.78}, "equal_relaxation_times": {"field along a": -5.96, "field along b": -2.66, "field along c": -1.23, "mean": -3.28}}, "LAK": {"equal_mean_free_paths": {"field along a": -5.25, "field along b": -2.72, "field along c": -0.592, "mean": -2.85}, "equal_relaxation_times": {"field along a": -6.33, "field along b": -2.76, "field along c": -1.16, "mean": -3.42}}, "HSE06": {"equal_mean_free_paths": {"field along a": -5.32, "field along b": -2.69, "field along c": -0.494, "mean": -2.83}, "equal_relaxation_times": {"field along a": -6.5, "field along b": -2.86, "field along c": -1.19, "mean": -3.52}}, "r²SCAN with spin–orbit coupling": {"equal_mean_free_paths": {"field along a": -5.49, "field along b": -2.48, "field along c": -0.918, "mean": -2.96}, "equal_relaxation_times": {"field along a": -6.82, "field along b": -2.49, "field along c": -1.48, "mean": -3.6}}}, "its_mean_for_equal_paths": {"sign": "All 5 methods with a value have it negative, though they share that assumption.", "range_across_methods_1e-10_m3_C": 0.18, "as_percent_of_their_mean_size": 6.3}, "from_that_mean": {"r²SCAN": {"sign": "as of electrons", "Hall_density_1e22_per_cm3": 2.2, "Hall_density_per_atom": 0.234, "Hall_mobility_for_each_nm_of_path_cm2_V_s": 2.2}, "PBEsol": {"sign": "as of electrons", "Hall_density_1e22_per_cm3": 2.24, "Hall_density_per_atom": 0.239, "Hall_mobility_for_each_nm_of_path_cm2_V_s": 2.19}, "LAK": {"sign": "as of electrons", "Hall_density_1e22_per_cm3": 2.19, "Hall_density_per_atom": 0.233, "Hall_mobility_for_each_nm_of_path_cm2_V_s": 2.21}, "HSE06": {"sign": "as of electrons", "Hall_density_1e22_per_cm3": 2.2, "Hall_density_per_atom": 0.234, "Hall_mobility_for_each_nm_of_path_cm2_V_s": 2.17}, "r²SCAN with spin–orbit coupling": {"sign": "as of electrons", "Hall_density_1e22_per_cm3": 2.11, "Hall_density_per_atom": 0.224, "Hall_mobility_for_each_nm_of_path_cm2_V_s": 2.2}}, "by_band_in_r²SCAN_for_equal_paths": {"about": "The bands near the Fermi level, upwards in energy, but for those with next to no part. Two that a screw axis sticks together on a face of the zone count as one.", "bands": [{"percent_of_the_conductivity": 4.7, "part_of_the_mean_Hall_coefficient_1e-10_m3_C": 0.298}, {"percent_of_the_conductivity": 8.1, "part_of_the_mean_Hall_coefficient_1e-10_m3_C": 0.376}, {"percent_of_the_conductivity": 52.9, "part_of_the_mean_Hall_coefficient_1e-10_m3_C": 1.02}, {"percent_of_the_conductivity": 34.0, "part_of_the_mean_Hall_coefficient_1e-10_m3_C": -4.43}, {"percent_of_the_conductivity": 0.2, "part_of_the_mean_Hall_coefficient_1e-10_m3_C": -0.1}]}, "magnetoresistance": {"about": "The rise of the resistivity in a field, in % and to no finer than 0.001, for equal paths. It depends only on the field times the path. A mean is over fields and currents along x, y and z. These values have no lab check.", "transverse_mean": {"r²SCAN": {"100 T nm": 2.0, "1000 T nm": 52.0}, "PBEsol": {"100 T nm": 2.1, "1000 T nm": 52.0}, "LAK": {"100 T nm": 2.0, "1000 T nm": 52.0}, "HSE06": {"100 T nm": 1.9, "1000 T nm": 52.0}, "r²SCAN with spin–orbit coupling": {"100 T nm": 1.7, "1000 T nm": 50.0}}, "longitudinal_mean": {"r²SCAN": {"100 T nm": 0.73, "1000 T nm": 14.0}, "PBEsol": {"100 T nm": 0.79, "1000 T nm": 15.0}, "LAK": {"100 T nm": 0.71, "1000 T nm": 14.0}, "HSE06": {"100 T nm": 0.67, "1000 T nm": 13.0}, "r²SCAN with spin–orbit coupling": {"100 T nm": 0.57, "1000 T nm": 13.0}}, "in_r²SCAN_at_100_T_nm": {"field along x": {"current along x": 0.74, "current along y": 1.8, "current along z": 1.8}, "field along y": {"current along x": 2.2, "current along y": 0.71, "current along z": 2.4}, "field along z": {"current along x": 2.0, "current along y": 2.2, "current along z": 0.74}}}, "Fermi_surface": {"r²SCAN": {"rho_lambda_1e-16_ohm_m2": {"along a": 11.9, "along b": 13.0, "along c": 13.8, "mean": 12.9}, "mean_speed_1e5_m_s": 7.29, "ballistic_conductance_1e15_S_m2": {"(001)": 0.565, "(100)": 0.609, "(010)": 0.555, "(110)": 0.611, "(101)": 0.574, "(011)": 0.564, "(111)": 0.575}}, "PBEsol": {"rho_lambda_1e-16_ohm_m2": {"along a": 11.7, "along b": 12.8, "along c": 13.7, "mean": 12.7}, "mean_speed_1e5_m_s": 6.96, "ballistic_conductance_1e15_S_m2": {"(001)": 0.573, "(100)": 0.618, "(010)": 0.565, "(110)": 0.62, "(101)": 0.58, "(011)": 0.573, "(111)": 0.581}}, "LAK": {"rho_lambda_1e-16_ohm_m2": {"along a": 11.9, "along b": 13.2, "along c": 13.8, "mean": 12.9}, "mean_speed_1e5_m_s": 7.4, "ballistic_conductance_1e15_S_m2": {"(001)": 0.563, "(100)": 0.603, "(010)": 0.547, "(110)": 0.605, "(101)": 0.573, "(011)": 0.563, "(111)": 0.574}}, "HSE06": {"rho_lambda_1e-16_ohm_m2": {"along a": 12.1, "along b": 13.3, "along c": 14.0, "mean": 13.1}, "mean_speed_1e5_m_s": 8.13, "ballistic_conductance_1e15_S_m2": {"(001)": 0.557, "(100)": 0.597, "(010)": 0.544, "(110)": 0.598, "(101)": 0.567, "(011)": 0.556, "(111)": 0.567}}, "r²SCAN with spin–orbit coupling": {"rho_lambda_1e-16_ohm_m2": {"along a": 12.5, "along b": 13.5, "along c": 14.5, "mean": 13.5}, "mean_speed_1e5_m_s": 6.86, "ballistic_conductance_1e15_S_m2": {"(001)": 0.535, "(100)": 0.575, "(010)": 0.53, "(110)": 0.577, "(101)": 0.548, "(011)": 0.535, "(111)": 0.549}}}, "at_0_K": {"Hall_coefficient_1e-10_m3_C": {"r²SCAN": {"equal_mean_free_paths": {"field along a": -5.02, "field along b": -2.65, "field along c": -0.297, "mean": -2.66}, "equal_relaxation_times": {"field along a": -6.33, "field along b": -2.77, "field along c": -1.2, "mean": -3.43}}}, "largest_change_of_a_component_with_finer_meshes_and_sheets_in_r²SCAN": {"equal_mean_free_paths": {"1e-10_m3_C": 0.013, "percent_of_the_largest_component": 0.3}, "equal_relaxation_times": {"1e-10_m3_C": 0.009, "percent_of_the_largest_component": 0.1}}}, "copper_calculated_likewise": {"Hall_coefficient_at_295_K_1e-10_m3_C": {"with_the_phonons'_scattering": {"r²SCAN": -0.399, "PBEsol": -0.389, "RPBE": -0.477}, "equal_mean_free_paths": {"r²SCAN": -0.357, "PBEsol": -0.358, "LAK": -0.35, "HSE06": -0.375}, "equal_relaxation_times": {"r²SCAN": -0.452, "PBEsol": -0.453, "LAK": -0.444, "HSE06": -0.472}}, "transverse_magnetoresistance_at_100_T_nm_percent": {"r²SCAN": 0.027, "PBEsol": 0.027, "LAK": 0.027, "HSE06": 0.028}}, "structure_in_r²SCAN": {"conventional_cell": {"lengths_A": [3.1429, 22.6509, 3.2857], "angles_deg": [90.0, 90.0, 90.0]}, "primitive_vectors_A": [[1.5715, -11.3255, 0.0], [1.5715, 11.3255, 0.0], [0.0, 0.0, 3.2857]], "fractional_sites": [["Ta", 0.0, 0.0, 0.0], ["Ta", 0.6143, 0.3857, 0.0], ["Ta", 0.3857, 0.6143, 0.0], ["Ta", 0.8057, 0.1943, 0.5], ["Ta", 0.1943, 0.8057, 0.5], ["B", 0.7267, 0.2733, 0.0], ["B", 0.2733, 0.7267, 0.0], ["B", 0.9175, 0.0825, 0.5], ["B", 0.0825, 0.9175, 0.5], ["B", 0.5396, 0.4604, 0.5], ["B", 0.4604, 0.5396, 0.5]]}, "run_times": ["r²SCAN relaxation of the crystal, with a search for lower electronic states, in our DFT code (11 atoms): 326 s on 32 vCPUs (AMD EPYC).", "r²SCAN Fermi sheets at 295 K, with their orbits in a magnetic field, in our DFT code, in which at least one calculation stopped for want of memory: 264 s on 16 vCPUs (Intel Xeon).", "r²SCAN Fermi sheets at 295 K, with their orbits in a magnetic field, in our DFT code (11 atoms): 109 s on 16 vCPUs (AMD EPYC).", "r²SCAN Fermi sheets at 0 K, with their orbits in a magnetic field, in our DFT code, 2 runs (11 atoms): 73 to 251 s each on 16 vCPUs (Intel Xeon).", "PBEsol Fermi sheets at 295 K, with their orbits in a magnetic field, in our DFT code, in which at least one calculation stopped for want of memory: 83 s on 16 vCPUs (AMD EPYC).", "PBEsol Fermi sheets at 295 K, with their orbits in a magnetic field, in our DFT code (11 atoms): 74 s on 16 vCPUs (AMD EPYC 9755).", "LAK Fermi sheets at 295 K, with their orbits in a magnetic field, in our DFT code, in which at least one calculation stopped for want of memory: 260 s on 16 vCPUs (Intel Xeon).", "LAK Fermi sheets at 295 K, with their orbits in a magnetic field, in our DFT code (11 atoms): 220 s on 16 vCPUs (Intel Xeon).", "HSE06 Fermi sheets at 295 K, with their orbits in a magnetic field, in our DFT code (11 atoms): 897 s on 16 vCPUs (Intel Xeon).", "r²SCAN with spin–orbit coupling Fermi sheets at 295 K, with their orbits in a magnetic field, in our DFT code, in which at least one calculation stopped for want of memory: 298 s on 16 vCPUs (AMD EPYC 9R45).", "r²SCAN with spin–orbit coupling Fermi sheets at 295 K, with their orbits in a magnetic field, in our DFT code (11 atoms): 747 s on 16 vCPUs (Intel Xeon).", "r²SCAN Fermi sheets at 295 K, for the sum over their triangles, in our DFT code (11 atoms): 210 s on 16 vCPUs (Intel Xeon).", "PBEsol Fermi sheets at 295 K, for the sum over their triangles, in our DFT code (11 atoms): 99 s on 16 vCPUs (Intel Xeon).", "LAK Fermi sheets at 295 K, for the sum over their triangles, in our DFT code (11 atoms): 220 s on 16 vCPUs (Intel Xeon).", "r²SCAN with spin–orbit coupling Fermi sheets at 295 K, for the sum over their triangles, in our DFT code (11 atoms): 302 s on 16 vCPUs (AMD EPYC)."]}